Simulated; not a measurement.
{"formula": "LiGd2IrO6", "space_group": "P2_1/c", "property": "magnetic ground state among collinear orders", "method": {"name": "r²SCAN", "program": "dft", "known_error": "On compounds whose moments are Gd's in our tests, it told rightly whether a magnet has a net moment or is an antiferromagnet in 74 of 88, and gave a net moment to 14 of the 68 antiferromagnets. Its competing phases and elements may have used any of our builds. Put on one zero, their energies agreed within 0.13 meV per atom in nine of ten, but about one magnetic run in fifty ended in another state."}, "notes": ["The moments are spins alone, and a site's is that within a sphere whose radius is about 0.4 of its atom's shortest bond. That holds only a third to three quarters of a 4d or 5d ion's spin.", "A label such as O1 counts that element's sites, in the structure's order.", "The values with spin–orbit coupling rest on a further run, with no atom moved and the spins started along c. All the others leave it out.", "The polarisation is averaged over about 0.1 eV.", "The ground state's two gaps alone don't show whether spin–orbit coupling has inverted the bands.", "Without a U, r²SCAN can turn an insulating oxide or halide with moments into a metal.", "The magnetic orders were compared without spin–orbit coupling, which is strong on Ir, and can change which is lowest.", "r²SCAN can give a metal moments that are too large, or that the real one lacks, and can choose the wrong order."], "caution": "Some of these results are doubtful; see the notes after them.", "structure": {"cell": {"a": 5.305, "b": 5.711, "c": 9.162, "beta": 123.47}, "sites": [["Li", "2a", 0, 0, 0], ["Gd", "4e", 0.2254, 0.0782, 0.7447], ["Ir", "2d", 0.5, 0, 0.5], ["O", "4e", 0.139, 0.1847, 0.4464], ["O", "4e", 0.2747, 0.7114, 0.4437], ["O", "4e", 0.3595, 0.0372, 0.2504]], "relaxed_in": "r²SCAN", "starting_structure": "a guess, made by putting other elements into another crystal's structure, and relaxing or resizing it with learned potentials"}, "values": {"magnetic_order": "ferrimagnetic", "kind_of_order_is_decided_in_this_method": false, "net_moment_μB_per_formula_unit": 12.0, "magnetisation_T": 1.21, "site_moments_μB": {"Gd": 6.84, "Ir": -0.81, "O1": -0.1, "O2": -0.21, "O3": -0.09}, "spin_polarisation_at_fermi_level_percent": 100, "whole_band_gap_of_the_insulating_spin_eV": 3.41, "with_spin_orbit": {"sizes_of_spin_moments_μB": {"Gd": 6.81, "Ir": 0.71, "O": {"from": 0.08, "to": 0.19}}, "net_spin_moment_μB_per_formula_unit": 12.15}, "without_it_on_the_same_k_points": {"sizes_of_spin_moments_μB": {"Gd": 6.84, "Ir": 0.81, "O": {"from": 0.09, "to": 0.21}}, "net_spin_moment_μB_per_formula_unit": 12.0}, "list_of_orders": [{"order": "the ground state's order (spins opposed in none of the Ir–Ir pairs at 5.32 Å, none at 5.40 Å, none of the Gd–Gd pairs at 3.77 Å, none at 3.85 Å and all of the Gd–Ir pairs at 3.11 Å)", "energy_meV_per_magnetic_atom": -9.1}, {"order": "spins opposed in all of the Ir–Ir pairs at 5.32 Å, all at 5.40 Å, none of the Gd–Gd pairs at 3.77 Å, all at 3.85 Å and all of the Gd–Ir pairs at 3.11 Å", "energy_meV_per_magnetic_atom": -8.7}, {"order": "spins opposed in none of the Ir–Ir pairs at 5.32 Å, none at 5.40 Å, half of the Gd–Gd pairs at 3.77 Å, half at 3.85 Å and 3/4 of the Gd–Ir pairs at 3.11 Å", "energy_meV_per_magnetic_atom": -7.3}, {"order": "parallel spins", "energy_meV_per_magnetic_atom": 0}]}, "ground_state": {"method": "r²SCAN", "program": "dft", "energy_above_hull_meV_per_atom": 0}, "notes_on_the_results": {"notes": ["By their coarse meshes of k-points, the list's energies can be several meV off.", "The magnetic order is undecided, since the lowest states are too close to rank with confidence. One of them has opposed spins and no net moment, and the values are for another. Spins are opposed in all of the Gd–Ir pairs at 3.10 Å and in all at 3.24 Å.", "This is the lowest state found from 19 collinear starts. The list's distances and energies, per Gd or Ir atom, are from rougher runs with fewer k-points, on the structure relaxed from parallel spins. With the two compared states relaxed and with the full k-points, this state lies 9.7 meV per Gd or Ir atom below parallel spins. The gap depends on the order: in r²SCAN and on the same k-points, another state, with opposed spins and no net moment, has a gap of 0.26 eV. The list leaves out further states, from −6.9 up.", "It is a half-metal, with its gap in the minority spin.", "By the formula's charges, its Ir has four 5d electrons, and in an octahedron spin–orbit coupling usually leaves such an ion with no moment (J = 0). So the real crystal may well have no moments on Ir, and no order of them. In our tests K₂OsBr₆ and Ba₂YIrO₆ kept their moments even with the coupling, though both are really non-magnetic (Warzanowski et al., doi:10.1103/PhysRevB.108.125120, 2023; and Hammerath et al., arXiv:1707.06027, 2017)."]}}